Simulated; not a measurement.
{"formula": "Cs2TeBr6", "space_group": "Fm-3m", "property": "relaxed structure and ground state", "method": {"name": "optB88-vdW", "program": "VASP 6.6.1", "in_general": "The crystal is relaxed with density functional theory in VASP, a plane-wave PAW code, using optB88-vdW, a nonlocal van der Waals functional, with spin. DFT starts from a learned potential's guess (PET-MAD or PET-OMat) where that lies near the starting structure, and from the starting structure too where the guess goes far. A few collinear magnetic orders are tried wherever a moment survives, and the relaxation keeps the starting symmetry unless such an order lowers it. All this is at 0 K, for perfectly ordered crystals, without zero-point energy, spin–orbit coupling or a Hubbard U. VASP gives the energies, forces and stresses, and our own optimiser moves the atoms and the cell, with the stress corrected for the finite cutoff."}, "values": {"volume_Å3_per_atom": 36.21, "density_g_per_cm3": 4.45, "formation_energy_eV_per_atom": -1.168, "band_gap_eV": 1.85, "least_direct_gap_eV": 2.12, "magnetic_order": "none"}, "structure": {"cell": {"a": 10.924}, "sites": [["Cs", "8c", 0.25, 0.25, 0.25], ["Te", "4a", 0, 0, 0], ["Br", "24e", 0.2515, 0, 0]], "relaxed_in": "optB88-vdW", "starting_structure": "a measured one from the Crystallography Open Database", "before_relaxation": {"space_group": "Fm-3m", "cell": {"a": 10.873}, "sites": [["Cs", "8c", 0.25, 0.25, 0.25], ["Te", "4a", 0, 0, 0], ["Br", "24e", 0.2486, 0, 0]]}}, "measured": ["Measured at an unlisted temperature: a = 10.873 Å (Zeitschrift für Naturforschung B 42, 1273, 1987; COD 7222860). The relaxed volume is 1.4% larger. In the measured cell, the relaxed fractional coordinates put every atom within 0.04 Å of its measured place."], "notes_on_the_results": {"notes": ["Relaxed Cs₂TeBr₆: space group Fm-3m, 9 atoms in the primitive cell, 36.21 Å³ per atom, 4.45 g/cm³", "Neighbours: Cs has 12 Br at 3.86 Å [CsBr₁₂ cuboctahedron]. Te has 6 Br at 2.75 Å [TeBr₆ octahedron]. Br has 1 Te at 2.75 Å and 4 Cs at 3.86 Å.", "Formation energy: −1.168 eV per atom, from bcc Cs (space group Im-3m), trigonal Te (space group P3_121) and solid Br₂ (space group Cmce).", "Magnetism: no moments survive from a start with parallel spins.", "Band gap (optB88-vdW): 1.85 eV, indirect, from W to L. The least direct gap is 2.12 eV, at L."]}, "run_times": {"this_calculation": ["VASP, optB88-vdW single point (9 atoms, 16 k-points, spin-polarised, light settings): 42 s on 16 vCPUs (Intel Xeon).", "The learned potential PET-OMat, finite-difference Hessian to precondition DFT's relaxation, 2 runs (9 atoms): 11 to 12 s each on 4 vCPUs (AMD EPYC).", "VASP, optB88-vdW relaxation, 2 runs (9 atoms): 51 s (4×4×4 k-mesh, 3 steps) and 3.7 min (16 k-points, 5 steps) on 16 vCPUs.", "VASP, optB88-vdW single point with band energies (9 atoms, 3×3×3 k-mesh, bands at 33 k-points): 32 s on 16 vCPUs (AMD EPYC).", "Together these used 94 vCPU-minutes."]}}